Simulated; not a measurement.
{"material": "amorphous Ta₀.₆Ga₀.₄O₂.₁ on Si", "family": "amorphous insulators on silicon, germanium and other cubic channels", "design": {"channel": "Si", "host": "Ta", "guest": "Ga", "share": 0.4, "nitrogen": 0}, "what": "one periodic stack of amorphous Ta₀.₆Ga₀.₄O₂.₁ and Si(001), with two interfaces", "formula": "Ga15Ta23O96Si88", "method": "A stack is periodic, with two abrupt interfaces on Si(001), and has no native oxide, interlayer, hydrogen or fixed charge. The insulator has just enough extra anions to take the electrons of the faces' cut bonds. The insulator was melted and quenched between the faces by the learned potential PET-MAD, with every mass set to 25 u, under restraints that keep the channel whole, its back bonds free of anions, the anions apart and the film unpolarised. Then r²SCAN relaxed it for up to about eight steps at one k-point, with the channel's inner planes held, and lined up the two sides by the potentials at their atoms. The insulator's edges are medians over 6 cells of the glass alone, which PET-MAD quenched and r²SCAN relaxed. They are from PBE0 with 1/ε∞ of exact exchange, in one snapshot of PET-MAD's zero-point and 300 K vibrations. The channel's edges are HSE06's at r²SCAN's lattice, with the valence edge raised as spin–orbit coupling raises r²SCAN's. The code is our DFT code, but for the channel's lattice and spin–orbit shift and the glass's ε∞, which are VASP's.", "check_against_measurements": {"summary": "This method failed its check, against internal photoemission from one group on 12 channels and photoemission from seven groups on silicon. Between channels, a change in the insulator's conduction edge over the channel's valence edge was 0.68 eV off (root mean square), where 0.5 was allowed and predicting no change gives 0.70. A change of insulator was 0.69 eV off for electrons, against 0.64, and 0.87 for holes, against 0.92. Without silica, both were about twice as far off as predicting no change. Against internal photoemission, the conduction edges of insulators other than silica lay 0.5 eV too low on silicon, on average, and 0.5 eV too high on germanium. Barriers for holes were 0.7 eV too high on average, and Al₂O₃'s and HfO₂'s on silicon 0.9 to 2.3 eV too high. Nine of the alloy channels weren't compared, SiGe among them. The channel's gap, which the barrier for electrons subtracts, is unchecked, as are the density, the permittivity and the bonds.", "properties": {}}, "caveats": ["The potential feels no long-range field, and it sets where the ions near the interface end up, and so the interface's dipole. Melting eight pairs again in r²SCAN moved their mean barriers by up to 0.7 eV, and the standard errors leave that out.", "A stack has a gap if r²SCAN gives it over 0.3 eV at its one k-point. The others are averaged in, and the mean is unsound if they are the majority.", "By our own rule, a cell is partly crystallised if its cations' strongest Bragg peak is over half a perfect crystal's. Glassy ones have 0.15 to 0.4 of it, and some lie between.", "The hybrid's gaps of these glasses can miss those of real films by about 2 eV either way. Silica's is 9.9 eV against a measured 8.9 (Afanas'ev and Stesmans, 2000)."], "against_photoemission": "This very pair wasn't compared. In the check's Ta₂O₅ on Si, the barrier for holes is 0.53 eV above one group's measured value. This design may miss by another amount.", "this_stack": {"electron_barrier_ev": 0.771, "hole_barrier_ev": 4.169, "r2scan_gap_at_one_k_point_ev": 0.764}, "mean_of_all_stacks": {"electron_barrier_ev": 0.589, "hole_barrier_ev": 4.351, "percent_with_a_gap": 80.0}, "partly_crystallised": false, "strongest_bragg_peak_of_the_cations": 0.182, "mean_atom_of_the_channel_faces": {"bonds_to_insulator_anions": 2.0, "bonds_to_insulator_cations": 0.0, "bonds_along_the_face": 0.0, "share_with_under_four_bonds": 0.0}, "largest_force_left_ev_angstrom": 0.189, "quench_ps": 13.8, "structure_from_learned_potential": {"lattice_angstrom": [[10.88, 0.0, 0.0], [0.0, 10.88, 0.0], [0.0, 0.0, 34.002]], "sites_fractional": [["Si", 0.9847, 0.9823, 0.4061], ["Si", 0.2681, 0.2759, 0.3964], ["Si", 0.9722, 0.4748, 0.4028], ["Si", 0.274, 0.7575, 0.3999], ["Si", 0.4856, 0.9676, 0.3984], ["Si", 0.7534, 0.2748, 0.4067], ["Si", 0.4786, 0.4715, 0.394], ["Si", 0.7801, 0.7745, 0.3992], ["Si", 0.1172, 0.3765, 0.3598], ["Si", 0.3752, 0.1196, 0.3613], ["Si", 0.1246, 0.8734, 0.3638], ["Si", 0.3718, 0.619, 0.3577], ["Si", 0.6275, 0.3684, 0.3582], ["Si", 0.871, 0.1269, 0.3666], ["Si", 0.6314, 0.8719, 0.3587], ["Si", 0.8774, 0.6222, 0.361], ["Si", 0.9956, 0.2448, 0.3217], ["Si", 0.2469, 0.9983, 0.3212], ["Si", 0.0028, 0.7487, 0.3214], ["Si", 0.2433, 0.4979, 0.3191], ["Si", 0.499, 0.2439, 0.3199], ["Si", 0.7528, 0.005, 0.3213], ["Si", 0.5016, 0.7475, 0.3198], ["Si", 0.7493, 0.5018, 0.3201], ["Si", 0.125, 0.125, 0.28], ["Si", 0.375, 0.375, 0.28], ["Si", 0.125, 0.625, 0.28], ["Si", 0.375, 0.875, 0.28], ["Si", 0.625, 0.125, 0.28], ["Si", 0.875, 0.375, 0.28], ["Si", 0.625, 0.625, 0.28], ["Si", 0.875, 0.875, 0.28], ["Si", 0.0, 0.0, 0.24], ["Si", 0.25, 0.25, 0.24], ["Si", 0.0, 0.5, 0.24], ["Si", 0.25, 0.75, 0.24], ["Si", 0.5, 0.0, 0.24], ["Si", 0.75, 0.25, 0.24], ["Si", 0.5, 0.5, 0.24], ["Si", 0.75, 0.75, 0.24], ["Si", 0.125, 0.375, 0.2], ["Si", 0.375, 0.125, 0.2], ["Si", 0.125, 0.875, 0.2], ["Si", 0.375, 0.625, 0.2], ["Si", 0.625, 0.375, 0.2], ["Si", 0.875, 0.125, 0.2], ["Si", 0.625, 0.875, 0.2], ["Si", 0.875, 0.625, 0.2], ["Si", 0.0, 0.25, 0.16], ["Si", 0.25, 0.0, 0.16], ["Si", 0.0, 0.75, 0.16], ["Si", 0.25, 0.5, 0.16], ["Si", 0.5, 0.25, 0.16], ["Si", 0.75, 0.0, 0.16], ["Si", 0.5, 0.75, 0.16], ["Si", 0.75, 0.5, 0.16], ["Si", 0.125, 0.125, 0.12], ["Si", 0.375, 0.375, 0.12], ["Si", 0.125, 0.625, 0.12], ["Si", 0.375, 0.875, 0.12], ["Si", 0.625, 0.125, 0.12], ["Si", 0.875, 0.375, 0.12], ["Si", 0.625, 0.625, 0.12], ["Si", 0.875, 0.875, 0.12], ["Si", 0.0015, 0.0017, 0.08], ["Si", 0.2517, 0.2449, 0.0801], ["Si", 0.0003, 0.5024, 0.0794], ["Si", 0.2496, 0.748, 0.0787], ["Si", 0.5031, 0.0015, 0.0792], ["Si", 0.7484, 0.2471, 0.0807], ["Si", 0.4973, 0.5056, 0.0803], ["Si", 0.7494, 0.7493, 0.0798], ["Si", 0.1274, 0.3713, 0.0415], ["Si", 0.3766, 0.1235, 0.0385], ["Si", 0.1273, 0.8793, 0.0397], ["Si", 0.3744, 0.6238, 0.0368], ["Si", 0.6247, 0.3784, 0.0435], ["Si", 0.8687, 0.1187, 0.0403], ["Si", 0.6313, 0.8778, 0.0393], ["Si", 0.8735, 0.6278, 0.0388], ["Si", 0.9763, 0.2664, 0.0056], ["Si", 0.2788, 0.972, 0.9984], ["Si", 0.9821, 0.7754, 0.0012], ["Si", 0.2652, 0.472, 0.999], ["Si", 0.481, 0.2797, 0.0037], ["Si", 0.7723, 0.978, 0.9953], ["Si", 0.4948, 0.7668, 0.0], ["Si", 0.7696, 0.4729, 0.0022], ["O", 0.8728, 0.8956, 0.8746], ["O", 0.2201, 0.4987, 0.5044], ["O", 0.2444, 0.933, 0.7508], ["O", 0.3082, 0.4757, 0.8709], ["O", 0.8563, 0.451, 0.8118], ["O", 0.039, 0.5379, 0.4392], ["Ta", 0.3876, 0.0998, 0.5397], ["O", 0.8817, 0.3765, 0.9909], ["O", 0.9077, 0.5964, 0.7473], ["O", 0.4623, 0.5755, 0.9135], ["Ga", 0.3927, 0.2578, 0.702], ["O", 0.4691, 0.8239, 0.7668], ["O", 0.7745, 0.4724, 0.6724], ["O", 0.74, 0.5886, 0.5069], ["Ta", 0.9914, 0.5643, 0.7957], ["O", 0.2735, 0.9437, 0.4684], ["Ta", 0.1061, 0.8619, 0.775], ["O", 0.3805, 0.8725, 0.6844], ["Ta", 0.6073, 0.1423, 0.9218], ["O", 0.3776, 0.9295, 0.5427], ["O", 0.6628, 0.4779, 0.8752], ["O", 0.4686, 0.1091, 0.7559], ["Ga", 0.6187, 0.407, 0.6689], ["O", 0.7403, 0.1218, 0.7308], ["O", 0.668, 0.0837, 0.8703], ["Ga", 0.763, 0.5781, 0.5577], ["O", 0.1605, 0.7207, 0.5882], ["Ta", 0.0624, 0.5804, 0.9269], ["O", 0.9885, 0.1386, 0.8768], ["O", 0.7896, 0.1793, 0.6592], ["O", 0.3864, 0.6192, 0.588], ["O", 0.4924, 0.5296, 0.507], ["Ga", 0.4193, 0.304, 0.6113], ["O", 0.3116, 0.7134, 0.5261], ["O", 0.623, 0.5923, 0.7984], ["O", 0.4561, 0.8146, 0.6143], ["O", 0.5472, 0.5314, 0.4319], ["O", 0.1168, 0.6934, 0.7807], ["O", 0.9528, 0.8871, 0.7527], ["O", 0.0844, 0.5046, 0.6828], ["O", 0.063, 0.2617, 0.6573], ["Ta", 0.854, 0.7858, 0.629], ["Ta", 0.3552, 0.3163, 0.8641], ["O", 0.033, 0.7105, 0.5084], ["O", 0.2735, 0.008, 0.867], ["Ta", 0.6288, 0.6018, 0.9213], ["O", 0.9356, 0.6671, 0.8352], ["O", 0.2032, 0.1182, 0.5264], ["Ga", 0.3508, 0.8026, 0.4813], ["O", 0.4148, 0.704, 0.8378], ["Ga", 0.1772, 0.368, 0.6787], ["O", 0.2346, 0.0143, 0.9553], ["O", 0.0136, 0.2057, 0.9625], ["O", 0.2119, 0.2348, 0.8777], ["O", 0.5346, 0.5623, 0.6635], ["Ta", 0.7617, 0.9754, 0.8425], ["Ta", 0.3381, 0.654, 0.8828], ["O", 0.7087, 0.504, 0.9598], ["O", 0.5455, 0.0136, 0.4387], ["O", 0.552, 0.3112, 0.7123], ["O", 0.3728, 0.1019, 0.6822], ["O", 0.148, 0.1698, 0.8006], ["Ta", 0.6891, 0.4539, 0.8218], ["Ta", 0.4224, 0.9494, 0.735], ["Ga", 0.5479, 0.7428, 0.8067], ["Ga", 0.017, 0.7299, 0.5597], ["Ga", 0.5512, 0.1482, 0.4698], ["O", 0.8895, 0.6353, 0.5847], ["O", 0.1534, 0.6493, 0.8871], ["Ga", 0.213, 0.3145, 0.7811], ["O", 0.5522, 0.1227, 0.5242], ["O", 0.1966, 0.2268, 0.4351], ["O", 0.3761, 0.3728, 0.4101], ["O", 0.6648, 0.8596, 0.8179], ["O", 0.2504, 0.3138, 0.7277], ["Ga", 0.3339, 0.9623, 0.9151], ["O", 0.1922, 0.5044, 0.9586], ["O", 0.8635, 0.3763, 0.4166], ["O", 0.3873, 0.8686, 0.9903], ["O", 0.8993, 0.6322, 0.9181], ["O", 0.5747, 0.0251, 0.6356], ["Ga", 0.8551, 0.7298, 0.8776], ["Ta", 0.1368, 0.0917, 0.8485], ["Ta", 0.9305, 0.2245, 0.6887], ["O", 0.0071, 0.4152, 0.908], ["O", 0.0617, 0.7053, 0.9677], ["O", 0.924, 0.6848, 0.6667], ["Ta", 0.9435, 0.2572, 0.9147], ["O", 0.9911, 0.1058, 0.7217], ["O", 0.11, 0.4412, 0.7952], ["O", 0.3302, 0.3462, 0.6569], ["O", 0.6873, 0.7208, 0.8872], ["O", 0.0489, 0.0338, 0.4465], ["O", 0.7191, 0.7113, 0.4376], ["Ta", 0.3991, 0.9819, 0.6421], ["O", 0.4965, 0.2588, 0.8896], ["O", 0.8804, 0.8762, 0.4151], ["O", 0.2618, 0.936, 0.6111], ["O", 0.2478, 0.7057, 0.446], ["O", 0.3655, 0.3758, 0.5654], ["O", 0.0849, 0.9361, 0.8233], ["O", 0.6356, 0.3083, 0.7973], ["O", 0.5759, 0.7147, 0.9634], ["Ta", 0.9195, 0.5308, 0.6966], ["O", 0.8152, 0.9215, 0.6632], ["Ta", 0.2009, 0.0944, 0.4722], ["O", 0.9219, 0.3613, 0.7208], ["Ga", 0.6067, 0.2094, 0.7551], ["O", 0.5143, 0.7681, 0.4811], ["O", 0.7781, 0.2526, 0.9159], ["Ta", 0.692, 0.0351, 0.6751], ["O", 0.9469, 0.8586, 0.5901], ["O", 0.6234, 0.5465, 0.5835], ["O", 0.3398, 0.7955, 0.912], ["O", 0.8796, 0.8751, 0.9845], ["O", 0.4865, 0.0262, 0.9233], ["Ga", 0.8766, 0.0395, 0.7548], ["Ta", 0.5419, 0.6508, 0.6184], ["O", 0.3899, 0.8524, 0.4081], ["Ta", 0.31, 0.7941, 0.5788], ["O", 0.5732, 0.3149, 0.6284], ["Ga", 0.1244, 0.6126, 0.4776], ["O", 0.688, 0.7509, 0.6193], ["O", 0.5608, 0.2368, 0.9665], ["O", 0.3753, 0.3753, 0.9877], ["O", 0.6719, 0.2397, 0.4452], ["O", 0.8434, 0.0706, 0.8053], ["O", 0.5904, 0.9522, 0.7102], ["O", 0.3763, 0.1648, 0.4822], ["Ta", 0.3541, 0.5228, 0.5369], ["O", 0.7174, 0.0401, 0.956], ["Ta", 0.6089, 0.6306, 0.4725], ["O", 0.3584, 0.31, 0.8096], ["O", 0.3909, 0.1397, 0.5949]]}, "structure_after_r2scan": {"lattice_angstrom": [[10.88, 0.0, 0.0], [0.0, 10.88, 0.0], [0.0, 0.0, 34.002]], "sites_fractional": [["Si", 0.9812, 0.9843, 0.4052], ["Si", 0.2676, 0.2769, 0.3945], ["Si", 0.9716, 0.4756, 0.4014], ["Si", 0.272, 0.7603, 0.3976], ["Si", 0.4846, 0.9701, 0.3987], ["Si", 0.7532, 0.2773, 0.4044], ["Si", 0.476, 0.4722, 0.3927], ["Si", 0.7799, 0.776, 0.3979], ["Si", 0.1165, 0.3775, 0.3589], ["Si", 0.3749, 0.1201, 0.3611], ["Si", 0.1228, 0.8769, 0.3634], ["Si", 0.3713, 0.6206, 0.3569], ["Si", 0.6262, 0.3714, 0.3573], ["Si", 0.8699, 0.1282, 0.3662], ["Si", 0.6296, 0.8741, 0.359], ["Si", 0.8771, 0.6239, 0.3606], ["Si", 0.9952, 0.2448, 0.3211], ["Si", 0.2476, 0.9988, 0.3207], ["Si", 0.0028, 0.7493, 0.3208], ["Si", 0.2433, 0.4981, 0.3185], ["Si", 0.4992, 0.2444, 0.3195], ["Si", 0.7525, 0.0051, 0.321], ["Si", 0.5021, 0.7488, 0.3195], ["Si", 0.75, 0.5028, 0.3195], ["Si", 0.125, 0.125, 0.28], ["Si", 0.375, 0.375, 0.28], ["Si", 0.125, 0.625, 0.28], ["Si", 0.375, 0.875, 0.28], ["Si", 0.625, 0.125, 0.28], ["Si", 0.875, 0.375, 0.28], ["Si", 0.625, 0.625, 0.28], ["Si", 0.875, 0.875, 0.28], ["Si", 0.0, 0.0, 0.24], ["Si", 0.25, 0.25, 0.24], ["Si", 0.0, 0.5, 0.24], ["Si", 0.25, 0.75, 0.24], ["Si", 0.5, 0.0, 0.24], ["Si", 0.75, 0.25, 0.24], ["Si", 0.5, 0.5, 0.24], ["Si", 0.75, 0.75, 0.24], ["Si", 0.125, 0.375, 0.2], ["Si", 0.375, 0.125, 0.2], ["Si", 0.125, 0.875, 0.2], ["Si", 0.375, 0.625, 0.2], ["Si", 0.625, 0.375, 0.2], ["Si", 0.875, 0.125, 0.2], ["Si", 0.625, 0.875, 0.2], ["Si", 0.875, 0.625, 0.2], ["Si", 0.0, 0.25, 0.16], ["Si", 0.25, 0.0, 0.16], ["Si", 0.0, 0.75, 0.16], ["Si", 0.25, 0.5, 0.16], ["Si", 0.5, 0.25, 0.16], ["Si", 0.75, 0.0, 0.16], ["Si", 0.5, 0.75, 0.16], ["Si", 0.75, 0.5, 0.16], ["Si", 0.125, 0.125, 0.12], ["Si", 0.375, 0.375, 0.12], ["Si", 0.125, 0.625, 0.12], ["Si", 0.375, 0.875, 0.12], ["Si", 0.625, 0.125, 0.12], ["Si", 0.875, 0.375, 0.12], ["Si", 0.625, 0.625, 0.12], ["Si", 0.875, 0.875, 0.12], ["Si", 0.0016, 0.0019, 0.0802], ["Si", 0.2514, 0.2446, 0.0803], ["Si", 0.9993, 0.5026, 0.0796], ["Si", 0.2514, 0.7474, 0.0787], ["Si", 0.5025, 0.0013, 0.0795], ["Si", 0.7471, 0.2494, 0.0806], ["Si", 0.4984, 0.506, 0.08], ["Si", 0.7504, 0.7479, 0.0799], ["Si", 0.1251, 0.371, 0.0421], ["Si", 0.3765, 0.1234, 0.0384], ["Si", 0.1283, 0.8788, 0.0402], ["Si", 0.3783, 0.626, 0.0359], ["Si", 0.6257, 0.3814, 0.0421], ["Si", 0.8684, 0.1209, 0.0407], ["Si", 0.6311, 0.8768, 0.0402], ["Si", 0.8743, 0.627, 0.0381], ["Si", 0.9746, 0.2681, 0.0055], ["Si", 0.2796, 0.9706, 0.9993], ["Si", 0.9809, 0.7792, 0.0018], ["Si", 0.2645, 0.4729, 0.0016], ["Si", 0.4786, 0.2818, 0.0043], ["Si", 0.7702, 0.9791, 0.9978], ["Si", 0.5004, 0.7702, 0.9982], ["Si", 0.7693, 0.4766, 0.9997], ["O", 0.9045, 0.9094, 0.8664], ["O", 0.2102, 0.5181, 0.5069], ["O", 0.2438, 0.9703, 0.7397], ["O", 0.3266, 0.4802, 0.8889], ["O", 0.8561, 0.4962, 0.7968], ["O", 0.0366, 0.5341, 0.4391], ["Ta", 0.3826, 0.1234, 0.5376], ["O", 0.8792, 0.3758, 0.9879], ["O", 0.9294, 0.6319, 0.7381], ["O", 0.5085, 0.6152, 0.8976], ["Ga", 0.4051, 0.2694, 0.7044], ["O", 0.4572, 0.8507, 0.7622], ["O", 0.7748, 0.5073, 0.6686], ["O", 0.7348, 0.5814, 0.5052], ["Ta", 0.0064, 0.5963, 0.7889], ["O", 0.2647, 0.9493, 0.4688], ["Ta", 0.1031, 0.9012, 0.764], ["O", 0.3971, 0.8921, 0.6796], ["Ta", 0.6075, 0.1425, 0.9234], ["O", 0.3785, 0.9539, 0.5417], ["O", 0.7029, 0.5177, 0.8684], ["O", 0.4658, 0.149, 0.7486], ["Ga", 0.6218, 0.4348, 0.6674], ["O", 0.749, 0.1493, 0.729], ["O", 0.6632, 0.0548, 0.8756], ["Ga", 0.7563, 0.5907, 0.5558], ["O", 0.1532, 0.7511, 0.5823], ["Ta", 0.0656, 0.5835, 0.9285], ["O", 0.0014, 0.1647, 0.8749], ["O", 0.8132, 0.1931, 0.6598], ["O", 0.3781, 0.6416, 0.5875], ["O", 0.4834, 0.5404, 0.5059], ["Ga", 0.4257, 0.3224, 0.611], ["O", 0.317, 0.7337, 0.5232], ["O", 0.5992, 0.5985, 0.7915], ["O", 0.4598, 0.8386, 0.6089], ["O", 0.544, 0.531, 0.4311], ["O", 0.1203, 0.7348, 0.7736], ["O", 0.9439, 0.91, 0.7438], ["O", 0.0896, 0.5125, 0.6752], ["O", 0.081, 0.2557, 0.6682], ["Ta", 0.8541, 0.8065, 0.624], ["Ta", 0.3771, 0.3334, 0.8678], ["O", 0.0269, 0.727, 0.5031], ["O", 0.2512, 0.9961, 0.8682], ["Ta", 0.6658, 0.636, 0.9175], ["O", 0.9648, 0.6774, 0.8341], ["O", 0.2, 0.1358, 0.5248], ["Ga", 0.3549, 0.8112, 0.4747], ["O", 0.3856, 0.7071, 0.8306], ["Ga", 0.1893, 0.3808, 0.6799], ["O", 0.2262, 0.0095, 0.9567], ["O", 0.0137, 0.2048, 0.9625], ["O", 0.2451, 0.2324, 0.8775], ["O", 0.5286, 0.584, 0.6621], ["Ta", 0.7463, 0.945, 0.846], ["Ta", 0.3465, 0.6614, 0.8811], ["O", 0.7123, 0.5182, 0.9573], ["O", 0.542, 0.0142, 0.4399], ["O", 0.5636, 0.3384, 0.7106], ["O", 0.3796, 0.118, 0.679], ["O", 0.1762, 0.2027, 0.8025], ["Ta", 0.6967, 0.4814, 0.8152], ["Ta", 0.4236, 0.9767, 0.7284], ["Ga", 0.5201, 0.7472, 0.7999], ["Ga", 0.0093, 0.7521, 0.5538], ["Ga", 0.549, 0.1559, 0.4675], ["O", 0.884, 0.6545, 0.5805], ["O", 0.1601, 0.6484, 0.889], ["Ga", 0.2342, 0.3471, 0.7827], ["O", 0.5468, 0.1472, 0.5226], ["O", 0.192, 0.2289, 0.4328], ["O", 0.3746, 0.3734, 0.4095], ["O", 0.6457, 0.8424, 0.8166], ["O", 0.2672, 0.3415, 0.7292], ["Ga", 0.3248, 0.9655, 0.9159], ["O", 0.1863, 0.5105, 0.9621], ["O", 0.8628, 0.3778, 0.4154], ["O", 0.3913, 0.8714, 0.9889], ["O", 0.8952, 0.6365, 0.9167], ["O", 0.5856, 0.0456, 0.6328], ["Ga", 0.8949, 0.7482, 0.8776], ["Ta", 0.1448, 0.1104, 0.8472], ["Ta", 0.9392, 0.2373, 0.6967], ["O", 0.0043, 0.4215, 0.91], ["O", 0.0568, 0.7169, 0.9654], ["O", 0.9412, 0.7076, 0.6582], ["Ta", 0.9411, 0.2637, 0.9162], ["O", 0.9916, 0.1445, 0.7394], ["O", 0.1234, 0.4738, 0.7912], ["O", 0.3404, 0.357, 0.6577], ["O", 0.7216, 0.7737, 0.8874], ["O", 0.0411, 0.0381, 0.4463], ["O", 0.7211, 0.7101, 0.4365], ["Ta", 0.4061, 0.0058, 0.6364], ["O", 0.5235, 0.2695, 0.8868], ["O", 0.8787, 0.8773, 0.415], ["O", 0.2637, 0.9559, 0.6094], ["O", 0.2446, 0.7082, 0.4437], ["O", 0.3639, 0.393, 0.5659], ["O", 0.0831, 0.9791, 0.8111], ["O", 0.6507, 0.3247, 0.7965], ["O", 0.5848, 0.7291, 0.9599], ["Ta", 0.9283, 0.5563, 0.6894], ["O", 0.8187, 0.9388, 0.6601], ["Ta", 0.1931, 0.1006, 0.4706], ["O", 0.9197, 0.3914, 0.7169], ["Ga", 0.6161, 0.2352, 0.753], ["O", 0.5171, 0.7723, 0.4788], ["O", 0.7758, 0.2461, 0.9152], ["Ta", 0.7018, 0.0579, 0.6723], ["O", 0.9334, 0.8808, 0.5825], ["O", 0.6153, 0.5679, 0.5819], ["O", 0.3475, 0.799, 0.9113], ["O", 0.877, 0.8775, 0.985], ["O", 0.4697, 0.0455, 0.9228], ["Ga", 0.8631, 0.0523, 0.7589], ["Ta", 0.5374, 0.673, 0.617], ["O", 0.388, 0.8539, 0.4104], ["Ta", 0.3083, 0.8154, 0.5748], ["O", 0.5813, 0.3369, 0.6271], ["Ga", 0.1192, 0.6225, 0.4745], ["O", 0.6873, 0.7664, 0.6195], ["O", 0.5573, 0.2425, 0.9662], ["O", 0.3705, 0.3746, 0.9877], ["O", 0.6711, 0.2432, 0.4431], ["O", 0.7974, 0.0529, 0.8062], ["O", 0.5998, 0.982, 0.7095], ["O", 0.3725, 0.1684, 0.4793], ["Ta", 0.3489, 0.5408, 0.5369], ["O", 0.7082, 0.0386, 0.9587], ["Ta", 0.6079, 0.6322, 0.4702], ["O", 0.3737, 0.3623, 0.8138], ["O", 0.3943, 0.1583, 0.5947]]}, "definitions": "The barrier for holes is the channel's valence edge less the insulator's, and that for electrons is the insulator's conduction edge less the channel's. By our own rule, the glass's valence edge passes over one filled level for every 20 anions, which in oxides usually puts it 0.2 to 0.7 eV under the highest, and with nitrogen can put it further. Its conduction edge passes over up to as many empty levels that are spread over fewer than ten atoms.", "run_times": ["r²SCAN and HSE06 on the channel's crystal in our DFT code (8 atoms): 26 s on 16 vCPUs (Intel Xeon).", "melt, quench and vibrations of the glass with PET-MAD, 6 runs (105 atoms): 2,636 to 2,889 s each on 4 vCPUs (AMD EPYC).", "r²SCAN relaxation of the glass in our DFT code, 6 runs (105 atoms): 192 to 932 s each on 16 vCPUs (AMD EPYC, Intel Xeon).", "levels of the glass in our DFT code, once with HSE06 and twice with dielectric-dependent PBE0, 6 runs (105 atoms): 303 to 545 s each on 16 vCPUs (AMD EPYC, Intel Xeon).", "melt and quench of the insulator on the channel with PET-MAD, 10 runs (222 atoms): 634 to 1,440 s each on 16 vCPUs (AMD EPYC, Intel Xeon).", "r²SCAN relaxation of the stack in our DFT code, 10 runs (222 atoms): 136 to 588 s each on 16 vCPUs (AMD EPYC, Intel Xeon)."]}